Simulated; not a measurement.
{"molecule": "Te(iPr)Cl", "what": "The cross section and rate for the ionisation of chloro(isopropyl)tellurium by electrons, with its polarisability, in the gas", "formula": "C3H7ClTe", "ligands": {"iPr": "isopropyl"}, "about": "Each species is calculated as one molecule in vacuum, in its lowest form found. Molecules are chosen to fill series, and some have never been made.", "series": ["The ions of M(iPr)Cl, in the gas", "The ions of TeClX, in the gas", "The ions of Te(iPr)X, in the gas", "The ions of Te(iPr)₂₋ₙClₙ, in the gas"], "method": {"structure": "The lowest form found of the neutral, a singlet, from starts that the learned potential OrbMol-v2 proposed. It was relaxed in ωB97X-D3(BJ), in PySCF.", "cross_section": "The binary-encounter-Bethe (BEB) model of Kim and Rudd (Phys. Rev. A 50, 3954), a formula with no fitted constant, on the binding and kinetic energies of Hartree–Fock orbitals from PySCF 2.15.1. Those are in def2-TZVP. The level with the largest share (93%) of the orbital that ωB97X-D3(BJ)'s ion lacks is moved to ωB97M-V's vertical ionisation energy, as is any that lies above that, and the others keep Hartree–Fock's energies, which are often too deep. The rates depend strongly on those levels, so they're rougher than the peak. It's the total over all the ions that a collision gives, but leaves out excitation followed by autoionisation. Orbitals of like energies are listed together. Atoms beyond Ne have that basis uncontracted, and SBKJC core potentials, after Huo and Kim (Chem. Phys. Lett. 319, 576). Ionisation from those cores is left out.", "on_G₀W₀'s_levels": "The same sum, on ωB97X-D3(BJ)'s orbitals in that basis, with their binding energies from PySCF's G₀W₀ (density-fitted, by analytic continuation), and with no level moved. Each estimates a band of the photoelectron spectrum, without spin–orbit coupling, though beyond about 20 eV a real band often breaks up into satellites. Levels that DFT puts deeper than 40 eV only keep DFT's energies, and are marked so. A level's make-up is Löwdin's, in the free atoms' orbitals.", "dipole_and_polarisability": "ωB97M-V without its VV10 term, in PySCF, with all electrons in x2c-TZVPPall and diffuse functions. The polarisability is the electronic part alone, from the dipole in small static fields."}, "checks_against_measurements": ["On 13 measured peak cross sections of main-group molecules (etchants, CO2 and halides of Si, Ga, Ge and Sn), BEB on Hartree–Fock's levels is off by a mean of 1.54 Å² (20.6%), and it misses the limits that were set beforehand (20% in values, 50% in their differences, and 85% of those with the right sign). Its mean signed error is -9.8%, and its largest is 3.71 Å². Its differences between related molecules are 38% off, and 10 of the 11 that are clearly not zero have the right sign. On those 13, BEB on G₀W₀'s levels is off by 22.7%, and misses the limits too. On 7 more (alcohols, oxides of nitrogen and C2H2), which are too few to judge, the two are off by 12.5% and 20.6%, or 16.1% and 19.5% with a rough value for SiMe4.", "The rates, and the cross sections away from the peak, aren't checked.", "On 240 measured photoelectron bands up to 20 eV, of 50 small closed-shell molecules with no metal (matched in order), G₀W₀ is off by a mean of 0.24 eV (1.6%) and at most 1.0 eV, which passes the limit of 3% that was set beforehand. On 58 measured first bands of closed shells, many with heavy atoms, G₀W₀ is off by a mean of 0.15 eV (1.3%) and at most 0.5 eV, which passes the limit of 3% that was set beforehand. Radicals' aren't checked.", "On 16 measured polarisabilities (of hydrides, halides, three metallocenes and OsO4), ωB97M-V is off by a mean of 0.31 Å³ (3.6%), which passes the limit of 6% that was set beforehand, as do its trends. It had no case like this one, so this counts as unchecked."], "vertical_ionisation_energy_eV": {"ωB97M-V": 8.16, "PBE0-D3(BJ)": 8.06, "r²SCAN-D4": 7.99, "B2GP-PLYP-D3(BJ)": 8.1, "CCSD(T)": 8.18}, "Hartree–Fock_orbitals_[binding_eV,kinetic_eV,electrons]": [[8.3, 14.7, 2, "moved to the ionisation energy"], [10.5, 23.6, 2], [12.8, 22.3, 4], [13.0, 23.3, 2], [13.9, 30.8, 4], [15.2, 26.9, 2], [15.9, 27.7, 2], [16.5, 23.3, 2], [17.4, 25.4, 2], [20.5, 21.9, 2], [22.9, 25.2, 2], [25.9, 35.1, 2], [29.1, 22.1, 2], [29.8, 25.3, 2], [306.0, 435.9, 6]], "BEB_cross_section_Å²": {"10 eV": 0.614, "12 eV": 1.43, "15 eV": 3.22, "20 eV": 6.88, "30 eV": 11.9, "50 eV": 15.6, "70 eV": 16.1, "100 eV": 15.3, "200 eV": 11.7, "500 eV": 6.64, "1000 eV": 3.97}, "its_peak": {"eV": 66, "Å²": 16.1}, "BEB_rate_coefficient_for_Maxwellian_electrons_m³_per_s": {"kT = 2 eV": {"value": 7.8e-16, "with_the_methods'_highest_and_lowest_ionisation_energies": [7.7e-16, 8.6e-16]}, "kT = 3 eV": {"value": 4.9e-15, "with_the_methods'_highest_and_lowest_ionisation_energies": [4.9e-15, 5.2e-15]}, "kT = 5 eV": {"value": 2.7e-14, "with_the_methods'_highest_and_lowest_ionisation_energies": [2.7e-14, 2.8e-14]}, "kT = 10 eV": {"value": 1.2e-13, "with_the_methods'_highest_and_lowest_ionisation_energies": [1.2e-13, 1.3e-13]}}, "on_G₀W₀'s_levels": {"G₀W₀_levels_[binding_eV,kinetic_eV,electrons,make-up]": [[8.1, 15.4, 2, "85% Te 5p"], [10.2, 25.0, 2, "31% C 2p, 30% Te 5p"], [11.9, 22.6, 4, "76% Cl 3p"], [12.5, 26.0, 2, "45% Cl 3p, 25% C 2p"], [12.9, 29.8, 4, "55% C 2p, 29% H 1s"], [14.3, 27.4, 2, "59% C 2p, 37% H 1s"], [14.8, 28.0, 2, "68% C 2p, 24% H 1s"], [15.4, 23.7, 2, "55% C 2p, 24% H 1s"], [16.1, 25.6, 2, "65% C 2p, 24% H 1s"], [18.6, 27.1, 2, "27% C 2p, 23% Te 5s"], [20.3, 21.3, 2, "37% Te 5s, 20% C 2p"], [22.9, 36.0, 2, "48% C 2s, 33% H 1s"], [25.0, 26.5, 2, "40% Cl 3s, 36% C 2s"], [25.4, 21.1, 2, "42% Cl 3s, 27% C 2s"], [280.0, 435.5, 6, "99% C 1s", "DFT's"]], "BEB_cross_section_Å²": {"10 eV": 0.641, "12 eV": 1.53, "15 eV": 3.85, "20 eV": 8.02, "30 eV": 13.6, "50 eV": 17.4, "70 eV": 17.8, "100 eV": 16.8, "200 eV": 12.7, "500 eV": 7.21, "1000 eV": 4.3}, "its_peak": {"eV": 64, "Å²": 17.9}, "BEB_rate_coefficient_for_Maxwellian_electrons_m³_per_s": {"kT = 2 eV": 8.9e-16, "kT = 3 eV": 5.7e-15, "kT = 5 eV": 3.1e-14, "kT = 10 eV": 1.4e-13}, "agreement": "Its first level, at 8.08 eV, is 1% below ωB97M-V's vertical ionisation energy. Its peak is 11% above that on Hartree–Fock's levels, and its rate at kT = 3 eV is 15% above theirs."}, "in_ωB97M-V": {"dipole_moment_D": 2.8, "mean_polarisability_Å³": 13.9}, "atoms_in_ωB97X-D3(BJ)_Å": "Te 0.000 0.000 0.000; C 0.827 2.284 1.834; C -0.352 1.350 1.617; C -1.639 2.092 1.272; H 0.635 2.931 2.698; H 0.983 2.918 0.958; H 1.747 1.729 2.023; H -0.506 0.718 2.493; H -2.485 1.411 1.146; H -1.890 2.792 2.075; H -1.524 2.676 0.354; Cl 1.895 -0.986 0.933", "run_times": ["ωB97X-D3(BJ) relaxations of a neutral species, with its vibrations, and its single points in four functionals and with spin–orbit coupling, and its ions at that structure, its Hartree–Fock orbitals and its dipole in small fields, in PySCF (12 atoms): 649 s on 8 vCPUs (Intel Xeon).", "ωB97X-D3(BJ) single points of a neutral and its cation, with the neutral's Hartree–Fock orbitals and G0W0 levels, in PySCF (12 atoms): 89 s on 4 vCPUs (AMD EPYC)."]}